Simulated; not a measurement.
{"formula": "Mn3Pd12Pt", "space_group": "P4/mmm", "property": "magnetic ground state among collinear orders", "method": {"name": "r²SCAN", "program": "dft", "known_error": "On metals of V to Ni other than oxides and halides in our tests, it told rightly whether a magnet has a net moment or is an antiferromagnet in 82 of 96, made strong magnets' net moments 14% too large on average, and gave moments to 13 of 22 that have no magnetic order. Its competing phases and elements may have used any of our builds. Put on one zero, their energies agreed within 0.13 meV per atom in nine of ten, but about one magnetic run in fifty ended in another state."}, "notes": ["The moments are spins alone, and a site's is that within a sphere whose radius is about 0.4 of its atom's shortest bond.", "A label such as Mn1 counts that element's sites, in the structure's order.", "The values with spin–orbit coupling rest on a further run, with no atom moved and the spins started along c. All the others leave it out.", "Moments that are too large can reverse the polarisation's sign, as they do in iron.", "In our tests r²SCAN made most magnetic metals' net moments too large, a few by over half. A weak moment can be several times too large, and even a large one may not be real."], "caution": "Some of these results are doubtful; see the notes after them.", "values": {"magnetic_order": "ferromagnetic", "kind_of_order_is_decided_in_this_method": true, "net_moment_μB_per_formula_unit": 16.37, "magnetisation_T": 0.8, "site_moments_μB": {"Mn1": 4.18, "Mn2": 4.2, "Pd1": 0.28, "Pd2": 0.23, "Pd3": 0.3, "Pd4": 0.28, "Pd5": 0.32, "Pt": 0.26}, "spin_polarisation_at_fermi_level_percent": -48, "with_spin_orbit": {"sizes_of_spin_moments_μB": {"Mn": 4.18, "Pd": 0.23, "Pt": 0.14}, "net_spin_moment_μB_per_formula_unit": 15.48}, "without_it_on_the_same_k_points": {"sizes_of_spin_moments_μB": {"Mn": 4.18, "Pd": 0.26, "Pt": 0.24}, "net_spin_moment_μB_per_formula_unit": 15.97}, "list_of_orders": [{"order": "parallel spins", "energy_meV_per_magnetic_atom": 0}, {"order": "spins opposed in none of the Mn1–Mn2 pairs at 3.90 Å, none of the Mn1–Mn1 pairs at 3.90 Å and all of the Mn2–Mn2 pairs at 7.87 Å", "energy_meV_per_magnetic_atom": 2.7}, {"order": "spins opposed in half of the Mn1–Mn2 pairs at 3.90 Å, none of the Mn1–Mn1 pairs at 3.90 Å and all of the Mn2–Mn2 pairs at 7.87 Å", "energy_meV_per_magnetic_atom": 10.8}, {"order": "spins opposed in all of the Mn1–Mn2 pairs at 3.90 Å, none of the Mn1–Mn1 pairs at 3.90 Å and all of the Mn2–Mn2 pairs at 7.87 Å", "energy_meV_per_magnetic_atom": 23}]}, "structure": {"cell": {"a": 3.896, "c": 15.709}, "sites": [["Mn", "1a", 0, 0, 0], ["Mn", "2g", 0, 0, 0.2488], ["Pd", "1c", 0.5, 0.5, 0], ["Pd", "1d", 0.5, 0.5, 0.5], ["Pd", "2h", 0.5, 0.5, 0.2487], ["Pd", "4i", 0, 0.5, 0.1245], ["Pd", "4i", 0, 0.5, 0.3728], ["Pt", "1b", 0, 0, 0.5]], "relaxed_in": "r²SCAN", "starting_structure": "a calculated one from the Alexandria database"}, "ground_state": {"method": "r²SCAN", "program": "dft", "energy_above_hull_meV_per_atom": 21}, "notes_on_the_results": {"notes": ["By their coarse meshes of k-points, the list's energies can be several meV off.", "The polarisation is averaged over about 0.1 eV, and is negative since it favours the minority spin.", "This is the lowest state found from 16 collinear starts. The list's distances and energies, per Mn, are from rougher runs with fewer k-points, on the structure relaxed from parallel spins. With the two compared states relaxed and with the full k-points, the best other state lies 5.5 meV per Mn higher. The list leaves out further states, from +15.0 up."]}}